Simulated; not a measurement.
{"formula": "MnPd5Cu4", "space_group": "P4/mmm", "property": "magnetic ground state among collinear orders", "method": {"name": "r²SCAN", "program": "dft", "known_error": "On metals of V to Ni other than oxides and halides in our tests, it told rightly whether a magnet has a net moment or is an antiferromagnet in 82 of 96, made strong magnets' net moments 14% too large on average, and gave moments to 13 of 22 that have no magnetic order. Its competing phases and elements may have used any of our builds. Put on one zero, their energies agreed within 0.13 meV per atom in nine of ten, but about one magnetic run in fifty ended in another state."}, "notes": ["The moments are spins alone, and a site's is that within a sphere whose radius is about 0.4 of its atom's shortest bond.", "Plain r²SCAN's moments in the antiferromagnetic metals that we tested were about right where the measured ones are large, but 1 to 2 μB too high where those are about 2 μB or less. Plain r²SCAN also gives moments, small or large, to many metals that have no magnetic order."], "caution": "Some of these results are doubtful; see the notes after them.", "structure": {"cell": {"a": 3.009, "c": 14.95}, "sites": [["Mn", "1a", 0, 0, 0], ["Pd", "1d", 0.5, 0.5, 0.5], ["Pd", "2h", 0.5, 0.5, 0.1065], ["Pd", "2h", 0.5, 0.5, 0.3036], ["Cu", "2g", 0, 0, 0.2071], ["Cu", "2g", 0, 0, 0.4021]], "relaxed_in": "r²SCAN", "starting_structure": "a calculated one from the Alexandria database"}, "values": {"magnetic_order": "antiferromagnetic", "kind_of_order_is_decided_in_this_method": true, "net_moment_μB_per_formula_unit": 0.0, "site_moments_μB": {"Mn": [4.13, -4.13]}, "list_of_orders": [{"order": "the ground state's order (spins opposed in all of the Mn–Mn pairs at 3.03 Å, none at 4.28 Å and all at 14.78 Å)", "energy_meV_per_magnetic_atom": -69}, {"order": "spins opposed in all of the Mn–Mn pairs at 3.03 Å, none at 4.28 Å and none at 14.78 Å", "energy_meV_per_magnetic_atom": -67}, {"order": "spins opposed in half of the Mn–Mn pairs at 3.03 Å, half at 4.28 Å and none at 14.78 Å", "energy_meV_per_magnetic_atom": -40}, {"order": "spins opposed in half of the Mn–Mn pairs at 3.03 Å, all at 4.28 Å and none at 14.78 Å", "energy_meV_per_magnetic_atom": -32}, {"order": "parallel spins", "energy_meV_per_magnetic_atom": 0}]}, "ground_state": {"method": "r²SCAN", "program": "dft", "energy_above_hull_meV_per_atom": 9}, "notes_on_the_results": {"notes": ["By their coarse meshes of k-points, the list's energies can be several meV off.", "Spins are opposed in all of the Mn–Mn pairs at 3.01 Å and in none at 4.26 Å. The spins form alternating (111) layers, 2.1 Å apart.", "This is the lowest state found from seven collinear starts. The list's distances and energies, per Mn, are from rougher runs with fewer k-points, on the structure relaxed from parallel spins. With the two compared states relaxed and with the full k-points, this state lies 70 meV per Mn below parallel spins. The list leaves out further states, from −27 up."]}}